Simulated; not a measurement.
{"formula": "Sc6SiSe5", "space_group": "C2/m", "property": "Bader charges", "method": {"name": "r²SCAN, with Bader's analysis of the density", "program": "our DFT code", "known_error": "In our tests on over 100 crystals, our DFT code's and VASP's mean charges of an element differed by 0.01 e in the median, and by about 0.3 e at most, in perchlorates, where our DFT code's match a calculation with all the electrons."}, "notes": ["A Bader charge is not an oxidation state: in a salt it's usually smaller, and in an alloy it also counts how the atoms share the space.", "Our own script averages the atoms' charges, and gives any maximum of the density on a bond between two like atoms of a non-metal or metalloid to those atoms.", "Electrons between the atoms, as in an electride, count as an atom's unless the density has a maximum there."], "structure": {"cell": {"a": 6.697, "b": 11.611, "c": 6.709, "beta": 109.38}, "sites": [["Sc", "4i", 0.236, 0, 0.7616], ["Sc", "8j", 0.2371, 0.1576, 0.2388], ["Si", "2a", 0, 0, 0], ["Se", "2d", 0, 0.5, 0.5], ["Se", "4g", 0, 0.3337, 0], ["Se", "4h", 0, 0.1707, 0.5]], "relaxed_in": "r²SCAN", "starting_structure": "a calculated one from the Alexandria database"}, "values": {"mean_charges_e": {"Sc": 1.59, "Si": -2.15, "Se": -1.48}, "mean_basin_volumes_Å3": {"Sc": 11.5, "Si": 29.6, "Se": 29.5}}, "ground_state": {"method": "r²SCAN", "program": "our DFT code", "energy_above_hull_meV_per_atom": 0, "magnetic_order": "none"}, "run_times": {"this_property": ["Our DFT code, r²SCAN single point with Bader charges (12 atoms, 420 k-points): 15 s on 16 vCPUs (AMD EPYC)."]}}